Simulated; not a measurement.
{"formula": "KIrAsO6", "space_group": "P312", "property": "electric field gradients and quadrupole couplings", "method": {"name": "r²SCAN", "program": "dft", "known_error": "These runs use the DFT code's usual PAW data, as the ground state did."}, "notes": ["The gradients are for atoms at rest. Vzz is the tensor's principal value of largest size. A coupling is the size of eQVzz/h, for the isotope's tabulated quadrupole moment Q (Stone, IAEA, INDC(NDS)-0833, 2021).", "Spin–orbit coupling is left out, which can move the gradients at and beside Ir. In our tests it moved some heavy elements' by next to nothing, and Bi's in Bi₂Se₃ by over half.", "The gradient at Ir depends on how its open d shell is filled, which spin–orbit coupling, left out here, can change. In our tests on four salts of Fe with nearly degenerate d orbitals, the splittings were mostly 1.6 to 3 times too large.", "The remaining notes are on the crystal's structure and ground state.", "The magnetic orders were compared without spin–orbit coupling, which is strong on Ir, and can change which is lowest.", "r²SCAN can choose the wrong magnetic order, or give one to a crystal that really has none."], "caution": "The crystal's structure or ground state is in some doubt; see the notes after the results.", "structure": {"cell": {"a": 5.017, "c": 6.02}, "sites": [["K", "1a", 0, 0, 0], ["Ir", "1d", "1/3", "2/3", 0.5], ["As", "1f", "2/3", "1/3", 0.5], ["O", "6l", 0.3817, 0.0122, 0.3277]], "relaxed_in": "r²SCAN", "starting_structure": "a calculated one from the Alexandria database"}, "values": {"sites": {"K": {"Vzz_1e21_V_per_m2": -2.81, "asymmetry": 0.0, "isotope": "39K", "quadrupole_coupling_size_MHz": 4.1, "highest_NQR_line_MHz": 2.05}, "Ir": {"Vzz_1e21_V_per_m2": 6.81, "asymmetry": 0.12, "Vzz_axis": "along c", "isotope": "191Ir", "quadrupole_coupling_size_MHz": 134, "highest_NQR_line_MHz": 67.3}, "As": {"Vzz_1e21_V_per_m2": 2.4, "asymmetry": 0.08, "isotope": "75As", "quadrupole_coupling_size_MHz": 18.1, "highest_NQR_line_MHz": 9.04}, "O": {"Vzz_1e21_V_per_m2": 8.12, "asymmetry": 0.75, "isotope": "17O", "quadrupole_coupling_size_MHz": 5.03, "highest_NQR_line_MHz": 1.38}}}, "ground_state": {"method": "r²SCAN", "program": "dft", "energy_above_hull_meV_per_atom": 54, "magnetic_order": "antiferromagnetic", "kind_of_order_is_decided_in_this_method": false}, "notes_on_the_results": {"notes": ["By Löwdin's projections in the DFT code, Ir's d orbitals hold 6.57 electrons, and dxy + dx²−y² − (dxz + dyz)/2 − dz² is −0.05, with z along the axis of Vzz. These counts move charge from anions to cations, so they compare only between sites with like neighbours, and to about 0.03 electron. A positive imbalance makes Vzz more positive, but uneven p orbitals, which aren't counted, often outweigh it.", "The gradient at Ir is less sure than the known error says.", "The gradients are those of the magnetic state, whose order, uneven filling of the orbitals or slight distortion can give a site a gradient or an asymmetry that the structure's symmetry forbids. Where it makes a site's atoms differ, the largest is given. Vzz runs from +7.81 to +8.12 at O. An NQR line leaves out the hyperfine field of that order, which would split it.", "The remaining notes are on the crystal's structure and ground state.", "The magnetic order is undecided, since the states that were compared may fill their orbitals differently.", "Without a U, the gap in r²SCAN of a compound with moments on an open d shell can be several times too narrow."]}, "run_times": {"this_property": ["r²SCAN single point with electric field gradients (18 atoms, 144 k-points, spin-polarised): 2.1 min on 4 vCPUs (Intel Xeon).", "r²SCAN single point (18 atoms, 144 k-points, spin-polarised): 67 s on 16 vCPUs (Intel Xeon).", "Together these used 26 vCPU-minutes."]}}